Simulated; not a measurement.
{"formula": "CdTe", "space_group": "P6_3/m", "property": "effective masses", "method": {"name": "r²SCAN+rVV10 without spin–orbit coupling or phonons, as the bare bands' conductivity masses, averaged over each edge's carriers at 300 K", "program": "The DFT code and BoltzTraP2 26.3.1", "known_error": "In our tests against HSE06 with spin–orbit coupling, r²SCAN's mean masses were 8% off for the electrons of 12 semiconductors and 13% off for the holes of nine, which were mostly too light."}, "notes": ["A carrier's mass is the harmonic mean over directions.", "The distance to the next band is the least at one k-point, among the states within 0.1 eV of the edge.", "Spin–orbit coupling on its heavy atoms can change the masses markedly.", "The remaining notes are on the crystal's structure and ground state.", "The gap in r²SCAN+rVV10 is typically 20 to 30% too narrow, by our tests.", "With spin–orbit coupling a gap in r²SCAN+rVV10 is usually too narrow, so it needn't be nearer the real one than the gap without."], "values": {"electron_mass_mₑ": 0.15, "electron_masses_by_direction_mₑ": {"in the ab plane": 0.17, "along c": 0.12}, "electron_density_of_states_mass_mₑ": 0.15, "effective_density_of_conduction_states_at_300_K_per_cm3": 1.4e+18, "conduction_bottom_at": "Γ", "distance_to_the_next_conduction_band_eV": 0.76, "hole_mass_mₑ": 0.51, "hole_masses_by_direction_mₑ": {"in the ab plane": 1.7, "along c": 0.21}, "hole_density_of_states_mass_mₑ": 0.79, "effective_density_of_valence_states_at_300_K_per_cm3": 1.8e+19, "valence_top_at": "Γ", "distance_to_the_next_valence_band_eV": 0.13}, "measured": ["Measured on CdTe (phase not stated): electron mass 0.096 m_e (conduction band minimum at k=0).", "Measured on CdTe (zincblende, F-43m): electron mass 0.11 m_e (300 K).", "Measured on CdTe (F-43m): electron mass 0.1 m_e (298 K).", "Measured on CdTe (cubic, F-43m): electron mass 0.096 m_e.", "Measured on CdTe (F-43m): electron mass 0.11 m_e (298 K).", "Measured on CdTe (zincblende, F-43m): electron mass 0.1 m_e (300 K).", "Measured on CdTe (zincblende, F-43m): electron mass 0.1 m_e.", "Measured on CdTe (F-43m): electron mass 0.11 m_e (density-of-states).", "Measured on CdTe (zincblende, F-43m): hole mass 0.66 m_e.", "Measured on CdTe (zincblende, F-43m): hole mass 0.75 m_e (300 K).", "Measured on CdTe (F-43m): hole mass 0.72 m_e.", "Measured on CdTe (zincblende, F-43m): hole mass 0.75 m_e.", "Measured on CdTe (F-43m): hole mass 0.72 mₑ (of the heavy hole).", "Measured on CdTe (zincblende, F-43m): hole mass 0.66 m_e (77 K).", "Measured on CdTe (F-43m): hole mass 0.63 m_e."], "structure": {"cell": {"a": 11.182, "c": 4.702}, "sites": [["Cd", "6h", 0.075, 0.4188, 0.25], ["Te", "6h", 0.0884, 0.6834, 0.25]], "relaxed_in": "r²SCAN+rVV10", "starting_structure": "a calculated one from the Alexandria database"}, "ground_state": {"method": "r²SCAN+rVV10", "program": "dft", "energy_above_hull_meV_per_atom": 138, "magnetic_order": "none"}, "notes_on_the_results": {"notes": ["The remaining notes are on the crystal's structure and ground state.", "The crystal lies 138 meV per atom above another structure of this formula, a measured one (COD 9008840) in space group F-43m."]}, "run_times": {"this_property": ["r²SCAN+rVV10 single point with band energies (12 atoms, 20 k-points, bands at 20 k-points): 40 s on 4 vCPUs (Intel Xeon).", "r²SCAN+rVV10 single point with band energies, 5 runs (12 atoms, 20 k-points): from 17 s (bands at 75 k-points) to 67 s (bands at 320 k-points) on 16 vCPUs (Intel Xeon), summing to 2.9 min.", "BoltzTraP2, band interpolation and Boltzmann transport (12 atoms, 6 bands, 220 irreducible k-points): 9 s on 4 vCPUs (AMD EPYC).", "Together these used 50 vCPU-minutes."]}}